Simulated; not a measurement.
{"formula": "CsNa2", "space_group": "P6_3/mmc", "property": "phonon-limited electrical resistivity", "method": {"name": "Harmonic phonons and their coupling to the electrons by linear response in r²SCAN, without spin–orbit coupling, and then the Boltzmann equation, whose result our own script scales to the converged plasma energy", "program": "dft", "known_error": "In our tests it gave 0.35 to 1.6 times the measured resistivities of 37 compounds, and typically 0.85 times."}, "notes": ["The mesh of phonons stands for a supercell 13 Å wide. The electrons' smearing of 0.4 eV, with which the phonons were calculated, can hide a weak charge-density wave. For the sums over the Fermi surface, the phonons and their coupling were interpolated onto a much denser mesh.", "The resistivity that is given without an axis is the inverse of the conductivity's mean over directions, the mean free path is a mean too, and the plasma energy a root mean square.", "In our tests on 20 superconductors, λ in r²SCAN was typically 1.5 times the value inferred from experiment."], "structure": {"cell": {"a": 7.865, "c": 13.108}, "sites": [["Cs", "4f", "1/3", "2/3", 0.0613], ["Na", "2a", 0, 0, 0], ["Na", "6h", 0.8365, 0.673, 0.25]], "relaxed_in": "r²SCAN", "starting_structure": "a calculated one from the Materials Project"}, "values": {"resistivity_300K_microohm_cm": 35, "resistivity_by_axis_300K_microohm_cm": {"a": 34, "c": 37}, "resistivity_rise_300K_percent_per_K": 0.34, "resistivity_77K_microohm_cm": 8.0, "resistivity_of_8nm_wire_along_best_of_three_axes_300K_microohm_cm": 55, "current_weighted_mean_free_path_300K_nm": 11, "drude_lifetime_300K_fs": 18, "electronic_thermal_conductivity_by_wiedemann_franz_300K_W_per_m_K": 21, "plasma_energy_eV": 2.8, "plasma_energy_by_axis_eV": {"a": 2.8, "c": 2.7}, "root_mean_square_fermi_speed_1e6_m_per_s": 0.55, "electron_phonon_coupling_lambda": 0.23, "transport_electron_phonon_coupling": 0.22, "phonon_energy_below_which_half_of_the_transport_coupling_lies_meV": 9.4, "phonon_energy_below_which_half_of_the_resistivity_at_77K_lies_meV": 9.2}, "ground_state": {"method": "r²SCAN", "program": "dft", "energy_above_hull_meV_per_atom": 2, "magnetic_order": "none"}, "notes_on_the_results": {"notes": ["In μΩ cm, the resistivity is 1207 times the transport coupling, λ_tr, over the square of the plasma energy in eV, times 0.99 for how fully 300 K excites the phonons, and times 1.01 for the rest: the current favours the states that scatter least, and the bands change within kT of the Fermi level. The rise with temperature and the value at 77 K are by Ziman's formula, which at 77 K lay 10 to 80% above the full Boltzmann equation in our tests.", "The wire is a square one along c, the best of three directions at right angles, whose walls scatter every electron diffusely. Wires in other directions may differ: in our two tests on cubic metals, they gave up to 7% more in NiAl, and about twice as much in ReO₃.", "The mean free path isn't scaled to the converged plasma energy, and its convergence with the mesh for the Fermi surface wasn't checked. With an eighth of the points on the mesh for the Fermi surface, the resistivity comes out 2% higher, and changes by up to 2% along single directions, and the wire's differs by 2%. The full mesh's density of states is within 3% of the converged one. The phonons' own mesh wasn't refined. At q = (0, 0, 0.5) and q = (0.5, 0, 0.5) in the reciprocal axes of the cell that is given, where a distortion would double the primitive cell, the phonons are merely interpolated, so an instability there could be missed."]}, "run_times": {"this_property": ["r²SCAN single point (12 atoms, 18 k-points): 11 s on 4 vCPUs (Intel Xeon).", "r²SCAN relaxation, 2 runs (12 atoms, 4 steps): 5 s (75 k-points) and 10 s (196 k-points) on 16 vCPUs (AMD EPYC).", "r²SCAN DFPT electron–phonon coupling with its ground state, Boltzmann resistivity and Eliashberg equations (12 atoms, 108 k-points, 4-point q-mesh, 2,048-point fine k- and q-mesh): 56 min on 60 vCPUs (Intel Xeon).", "Together these used 56 vCPU-hours."]}}